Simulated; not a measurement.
{"formula": "Cu2HgSnSe3S", "space_group": "Cm", "property": "surface energy and work function", "of": {"face": "(1 1 0)", "terminations": ["Se, with Cu at 0.75 Å beneath it as cut", "Hg, with Se at 0.63 Å beneath it as cut"]}, "method": {"name": "r²SCAN on a slab", "program": "dft", "known_error": "In our r²SCAN tests, work functions were 0.2 eV too low on average and up to 0.7 (37 faces of 16 crystals), and five elements' mean surface energies within 21% of measurement; compounds' are untested."}, "notes": ["The surface stress is rough: in our test on one face of a metal, it went from 0.8 to 1.9 N/m with the mesh and the thickness.", "The cut breaks 5.4 Cu–Se (2.43 to 2.45 Å), 2.7 Hg–S (2.61 Å) and 2.7 Hg–Se (2.67 Å) bonds per nm², for the two new faces together.", "The slab's two sides differ, so its energy and stress are their means, and any pair of numbers is in the order of the terminations.", "The slab is bare and stoichiometric. A learned potential (PET-OMat) chose its cut and starting positions, from which r²SCAN relaxed it, with its middle held. A reconstruction may have been missed, and no other thickness was tried.", "The values leave out spin–orbit coupling.", "The remaining notes are on the crystal's structure and ground state.", "r²SCAN puts Cu's and Ag's filled d levels too high, so such a compound's gap is typically 0.6 to 1.1 eV too narrow, and can close."], "caution": "Some of these results are doubtful; see the notes after them.", "structure": {"cell": {"a": 8.185, "b": 8.199, "c": 6.979, "beta": 125.59}, "sites": [["Cu", "4b", 0, 0.2354, 0], ["Hg", "2a", 0.4898, 0, 0.4815], ["Sn", "2a", 0.9987, 0, 0.4839], ["Se", "2a", 0.611, 0, 0.1987], ["Se", "4b", 0.1371, 0.2431, 0.7715], ["S", "2a", 0.0982, 0, 0.2107]], "relaxed_in": "r²SCAN", "starting_structure": "a calculated one from the Open Quantum Materials Database", "slab": {"atoms": 24, "thickness_A": 15.5, "surface_cell": {"a": 5.79, "b": 6.98, "gamma": 114.3}}}, "values": {"mean_surface_energy_J_per_m2": 0.48, "work_function_eV": [5.85, 5.39], "mean_tensile_surface_stress_averaged_over_directions_N_per_m": 0.8, "outer_atoms_move_out_from_slab_middle_A": [{"Se": -0.15}, {"Hg": -0.04}]}, "ground_state": {"method": "r²SCAN", "program": "dft", "energy_above_hull_meV_per_atom": 11, "magnetic_order": "none"}, "notes_on_the_results": {"notes": ["Relaxing moves Hg atoms by up to 2.3 Å, so the values are of a face that has rearranged, and may no longer end as it was cut.", "Another cut of this face gives 0.37 J/m², as the mean of its two sides.", "Another cut of this face gives 0.48 J/m², as the mean of its two sides."]}, "run_times": {"this_property": ["The learned potential PET-OMat, first guess at the structure, which DFT may not use (8 atoms): 6 s on 4 vCPUs (AMD EPYC).", "The learned potential PET-OMat, screening and relaxations of candidate slabs, 3 runs (at most 112 atoms): from 41 s (1 face) to 4.0 min (13 faces) on 16 vCPUs (Intel Xeon), summing to 5.5 min.", "r²SCAN relaxation in a fixed cell, 6 runs (cell with vacuum): from 2.3 min (24 atoms, 49 k-points, 6 steps) to 4.7 min (48 atoms, 24 k-points, 6 steps) on 16 vCPUs (AMD EPYC), summing to 21 min.", "r²SCAN single point, 12 runs: from 42 s (8 atoms, 1,200 k-points) to 5.3 min (48 atoms, 50 k-points, cell with vacuum) on 16 vCPUs (AMD EPYC), summing to 29 min.", "r²SCAN single point with band energies, 3 runs (cell with vacuum): from 2.9 min (24 atoms, 100 k-points, bands at 38 k-points) to 4.7 min (48 atoms, 48 k-points, bands at 17 k-points) on 16 vCPUs (AMD EPYC), summing to 12 min.", "Together these used 18 vCPU-hours.", "These runs were for 6 cuts of its faces together."]}}